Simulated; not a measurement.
{"conductor": "RuAl (CsCl type)", "space_group": "Pm-3m (221)", "shape": "a free-standing (110) film", "atoms_in_the_bare_cut's_repeat": "Al19Ru19", "nominal_thickness_nm_at_r²SCAN's_lattice": 4.01, "series": ["The (110) films of RuAl (CsCl type)"], "about": "The ballistic conductance counts the channels that are open along the current, with the atoms at rest. It's the most that this perfect periodic structure could pass, with ideal contacts, and isn't a resistivity: a real line conducts far less once it's longer than a mean free path, and roughness can scatter its surface's states most.", "method": "Plane-wave PAW DFT in VASP, in r²SCAN, PBEsol, RPBE and PBEsol+SOC, at 450 eV, with the datasets Al and Ru_pv, about 15 Å of vacuum and no dipole correction. The structure is r²SCAN's, and in PBEsol and RPBE it's scaled evenly to that method's own bulk volume, without being relaxed again. PBEsol+SOC adds spin–orbit coupling to PBEsol's converged potential, without further self-consistency. The self-consistent run, which gives the work function, has a Gaussian smearing of 0.06 eV, and k-points that span 60 Å or more. In its fixed potential we took the bands and their slopes at 176 k-points in r²SCAN. Our own script then continued each level linearly across its cell of that mesh, found the chemical potential at 300 K, and averaged the number of open channels over the electrons' energies. The bulk's values are calculated likewise, along the same direction. The nominal thickness is that of a layer that holds the conductor's atoms at the bulk's mean volume for an atom. The excess energy is at 0 K, over as much of the bulk crystal as its atoms make. 1 fΩ m² is 10⁻¹⁵ Ω m², and one quantum is 77.5 µS.", "structure_found_by": "It's a flat cut through the crystal. It keeps r²SCAN's bulk lattice along its plane, in the shortest repeat. PBEsol relaxed all its atoms, both as cut and from a shaken start with no symmetry. The shaken one ended no lower, to within 11 meV, so r²SCAN then relaxed the other. Longer repeats and other packings weren't searched, so it needn't be the lowest form, and a real film might reconstruct or break up. r²SCAN's relaxation has 0.1 eV of smearing, and k-points that span 40 Å or more. With those it also tried a start with parallel moments and one with mixed signs. Moments lowered it, but were all under 0.1 μB once it had relaxed again, so the final runs start with no spin.", "tests": "Our sums gave free electrons' exact conductance within 1% in one, two and three dimensions, but they can miscount at a node or a small gap, usually upwards, unless the mesh there is very fine. Several metals' bulk conductances are within about 1% of those that a second code, our DFT code, gave by another method, and CoSi's and CuAl2's within 3%. A finer mesh moved most tested bulks' by at most about 1%. In seven films, of Cu, Ru, Mo, NiAl, MoP, CoSi and NbAs, a cutoff of 600 eV, 5 Å more vacuum, denser k-points or a finer mesh for the bands moved r²SCAN's conductance by at most 1.1%, its excess energy by 0.4% and its work function by 0.03 eV (0.7%). ", "lab_check": "The conductance hasn't been checked against measurements. The work functions missed our check, on 24 clean faces of ten elements, in films of 1.5 nm or more, against Derry, Kern and Worth's recommended values (as arXiv:1902.07811 quotes them). On average r²SCAN's were 0.28 eV (5.9%) off, PBEsol's 0.20 eV (4.2%) and RPBE's 0.41 eV (8.7%), mostly too low, where our mark was 5%. Their changes between faces were 38 to 43% off, against a mark of 35%, though about 89% had the right sign.", "results": {"r²SCAN": {"ballistic_conductance_along": {"[001]": {"in_quanta_of_2e2_over_h_per_nm_of_width": 62.7, "per_area_of_the_cross_section_per_fOhm_m2": 1.21, "the_bulk's_per_fOhm_m2": 1.27, "over_the_bulk's": 0.957, "quanta_with_the_chemical_potential_shifted_by_eV": {"-0.2": 65.9, "-0.1": 64.5, "+0.1": 58.4, "+0.2": 50.9}, "conductivity_over_the_bulk's_if_all_states_had_one_lifetime": 0.82}, "[1-10]": {"in_quanta_of_2e2_over_h_per_nm_of_width": 51.2, "per_area_of_the_cross_section_per_fOhm_m2": 0.99, "the_bulk's_per_fOhm_m2": 1.36, "over_the_bulk's": 0.727, "quanta_with_the_chemical_potential_shifted_by_eV": {"-0.2": 54.9, "-0.1": 53.0, "+0.1": 46.4, "+0.2": 39.3}, "conductivity_over_the_bulk's_if_all_states_had_one_lifetime": 0.592}}, "density_of_states_at_the_chemical_potential_per_eV_and_atom_of_the_conductor": 0.81, "the_bulk's_density_of_states": 0.773, "work_function_eV": 4.78, "excess_energy_eV_per_atom": 0.101, "excess_energy_per_nominal_surface_J_m2": 2.45}, "PBEsol": {"lengths_scaled_by": 0.9978, "ballistic_conductance_along": {"[001]": {"in_quanta_of_2e2_over_h_per_nm_of_width": 63.3, "per_area_of_the_cross_section_per_fOhm_m2": 1.23, "the_bulk's_per_fOhm_m2": 1.28, "over_the_bulk's": 0.958, "quanta_with_the_chemical_potential_shifted_by_eV": {"-0.2": 65.2, "-0.1": 65.6, "+0.1": 58.5, "+0.2": 52.1}, "conductivity_over_the_bulk's_if_all_states_had_one_lifetime": 0.824}, "[1-10]": {"in_quanta_of_2e2_over_h_per_nm_of_width": 51.3, "per_area_of_the_cross_section_per_fOhm_m2": 0.994, "the_bulk's_per_fOhm_m2": 1.37, "over_the_bulk's": 0.725, "quanta_with_the_chemical_potential_shifted_by_eV": {"-0.2": 53.8, "-0.1": 52.4, "+0.1": 46.1, "+0.2": 39.5}, "conductivity_over_the_bulk's_if_all_states_had_one_lifetime": 0.59}}, "density_of_states_at_the_chemical_potential_per_eV_and_atom_of_the_conductor": 0.835, "the_bulk's_density_of_states": 0.794, "work_function_eV": 4.83, "excess_energy_eV_per_atom": 0.105, "excess_energy_per_nominal_surface_J_m2": 2.54}, "RPBE": {"lengths_scaled_by": 1.0125, "ballistic_conductance_along": {"[001]": {"in_quanta_of_2e2_over_h_per_nm_of_width": 62.5, "per_area_of_the_cross_section_per_fOhm_m2": 1.19, "the_bulk's_per_fOhm_m2": 1.24, "over_the_bulk's": 0.962, "quanta_with_the_chemical_potential_shifted_by_eV": {"-0.2": 66.0, "-0.1": 65.4, "+0.1": 56.5, "+0.2": 49.3}, "conductivity_over_the_bulk's_if_all_states_had_one_lifetime": 0.813}, "[1-10]": {"in_quanta_of_2e2_over_h_per_nm_of_width": 50.2, "per_area_of_the_cross_section_per_fOhm_m2": 0.958, "the_bulk's_per_fOhm_m2": 1.33, "over_the_bulk's": 0.722, "quanta_with_the_chemical_potential_shifted_by_eV": {"-0.2": 53.8, "-0.1": 51.5, "+0.1": 44.9, "+0.2": 37.6}, "conductivity_over_the_bulk's_if_all_states_had_one_lifetime": 0.59}}, "density_of_states_at_the_chemical_potential_per_eV_and_atom_of_the_conductor": 0.902, "the_bulk's_density_of_states": 0.855, "work_function_eV": 4.59, "excess_energy_eV_per_atom": 0.088, "excess_energy_per_nominal_surface_J_m2": 2.07}, "PBEsol+SOC": {"lengths_scaled_by": 0.9978, "ballistic_conductance_along": {"[001]": {"in_quanta_of_2e2_over_h_per_nm_of_width": 61.7, "per_area_of_the_cross_section_per_fOhm_m2": 1.2, "the_bulk's_per_fOhm_m2": 1.26, "over_the_bulk's": 0.945, "quanta_with_the_chemical_potential_shifted_by_eV": {"-0.2": 63.9, "-0.1": 63.8, "+0.1": 56.8, "+0.2": 51.6}, "conductivity_over_the_bulk's_if_all_states_had_one_lifetime": 0.786}, "[1-10]": {"in_quanta_of_2e2_over_h_per_nm_of_width": 47.2, "per_area_of_the_cross_section_per_fOhm_m2": 0.914, "the_bulk's_per_fOhm_m2": 1.34, "over_the_bulk's": 0.684, "quanta_with_the_chemical_potential_shifted_by_eV": {"-0.2": 49.3, "-0.1": 47.8, "+0.1": 43.1, "+0.2": 38.8}, "conductivity_over_the_bulk's_if_all_states_had_one_lifetime": 0.544}}, "density_of_states_at_the_chemical_potential_per_eV_and_atom_of_the_conductor": 0.829, "the_bulk's_density_of_states": 0.787}}, "agreement_on_the_conductance_per_area": {"[001]": {"range_across_methods_as_percent_of_their_mean": 3, "it_is": "below the bulk's in every method"}, "[1-10]": {"range_across_methods_as_percent_of_their_mean": 8, "it_is": "below the bulk's in every method"}}, "inside_the_film": {"about": "In r²SCAN. The shares of the conductance along [001] weigh each state by its projections on the atoms' spheres, which favour d orbitals.", "layers": 19, "spacings_of_the_top_layers_in_the_bulk_and_here_A": [[2.109, 2.091], [2.109, 2.1], [2.109, 2.11]], "percent_of_the_conductance_by_layer_from_the_top": [["AlRu", 6.3], ["AlRu", 5.0], ["AlRu", 4.7], ["AlRu", 5.1], ["AlRu", 5.2], ["AlRu", 5.3], ["AlRu", 5.1], ["AlRu", 5.3], ["AlRu", 5.3], ["AlRu", 5.2], ["AlRu", 5.3], ["AlRu", 5.3], ["AlRu", 5.1], ["AlRu", 5.3], ["AlRu", 5.2], ["AlRu", 5.1], ["AlRu", 4.7], ["AlRu", 5.0], ["AlRu", 6.3]], "surface_states": {"about": "States with over three quarters of their weight within 5 Å of the outermost atoms. We haven't tested which of them are topological.", "percent_of_the_conductance": 1, "percent_of_the_atoms_that_lie_there": 32}}, "structure_in_r²SCAN": {"repeat_A": [[2.983, 0.0, 0.0], [0.0, 4.2186, 0.0]], "currents'_directions": {"[001]": [1.0, 0.0, 0.0], "[1-10]": [0.0, 1.0, 0.0]}, "atoms_A": [["Al", 1.492, 2.109, 7.562], ["Ru", 0.0, 0.0, 7.531], ["Al", 1.492, 0.0, 9.628], ["Ru", 0.0, 2.109, 9.647], ["Al", 1.492, 2.109, 11.741], ["Ru", 0.0, 0.0, 11.734], ["Al", 1.492, 0.0, 13.847], ["Ru", 0.0, 2.109, 13.848], ["Al", 1.492, 2.109, 15.958], ["Ru", 0.0, 0.0, 15.957], ["Al", 1.492, 0.0, 18.066], ["Ru", 0.0, 2.109, 18.064], ["Al", 1.492, 2.109, 20.172], ["Ru", 0.0, 0.0, 20.173], ["Al", 1.492, 0.0, 22.281], ["Ru", 0.0, 2.109, 22.282], ["Al", 1.492, 2.109, 24.391], ["Ru", 0.0, 0.0, 24.391], ["Al", 1.492, 0.0, 26.5], ["Ru", 0.0, 2.109, 26.5], ["Al", 1.492, 2.109, 28.609], ["Ru", 0.0, 0.0, 28.609], ["Al", 1.492, 0.0, 30.719], ["Ru", 0.0, 2.109, 30.718], ["Al", 1.492, 2.109, 32.828], ["Ru", 0.0, 0.0, 32.827], ["Al", 1.492, 0.0, 34.934], ["Ru", 0.0, 2.109, 34.936], ["Al", 1.492, 2.109, 37.042], ["Ru", 0.0, 0.0, 37.043], ["Al", 1.492, 0.0, 39.153], ["Ru", 0.0, 2.109, 39.152], ["Al", 1.492, 2.109, 41.259], ["Ru", 0.0, 0.0, 41.266], ["Al", 1.492, 0.0, 43.372], ["Ru", 0.0, 2.109, 43.353], ["Al", 1.492, 2.109, 45.438], ["Ru", 0.0, 0.0, 45.469]]}, "run_times": ["r²SCAN relaxation of a bulk crystal, in VASP (2 atoms): 20 s on 16 vCPUs (AMD EPYC).", "r²SCAN bands of a bulk crystal, in VASP (2 atoms): 431 s on 16 vCPUs (Intel Xeon).", "PBEsol relaxation of a bulk crystal, in VASP, 2 runs (2 atoms): 6 to 12 s each on 16 vCPUs (AMD EPYC, Intel Xeon).", "PBEsol bands of a bulk crystal, in VASP (2 atoms): 132 s on 16 vCPUs (Intel Xeon).", "RPBE relaxation of a bulk crystal, in VASP, 2 runs (2 atoms): 7 to 16 s each on 16 vCPUs (AMD EPYC).", "RPBE bands of a bulk crystal, in VASP (2 atoms): 176 s on 16 vCPUs (Intel Xeon).", "PBEsol bands with spin–orbit coupling of a bulk crystal, in VASP (2 atoms): 924 s on 16 vCPUs (AMD EPYC).", "PBEsol relaxation of a film, in VASP, 2 runs (38 atoms): 1,008 to 3,875 s each on 32 vCPUs (AMD EPYC).", "r²SCAN relaxation of a film, in VASP, 2 runs (38 atoms): 3,104 to 5,064 s each on 32 vCPUs (AMD EPYC).", "r²SCAN single point of a film, in VASP, 2 runs (38 atoms): 24,170 to 34,523 s each on 32 vCPUs (AMD EPYC).", "r²SCAN bands of a film, in VASP (38 atoms): 12,235 s on 32 vCPUs (AMD EPYC).", "r²SCAN single point of a bulk crystal, in VASP (2 atoms): 220 s on 16 vCPUs (AMD EPYC).", "PBEsol bands of a film, in VASP (38 atoms): 4,074 s on 32 vCPUs (AMD EPYC).", "PBEsol single point of a bulk crystal, in VASP (2 atoms): 42 s on 16 vCPUs (AMD EPYC).", "RPBE bands of a film, in VASP (38 atoms): 4,149 s on 32 vCPUs (AMD EPYC).", "RPBE single point of a bulk crystal, in VASP (2 atoms): 80 s on 16 vCPUs (AMD EPYC).", "PBEsol bands with spin–orbit coupling of a film, in VASP (38 atoms): 14,941 s on 32 vCPUs (AMD EPYC)."]}